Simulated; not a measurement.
{"formula": "W2B", "space_group": "I4/mcm", "property": "surface energy and work function", "of": {"face": "(0 0 1)", "terminations": ["2 W, with B at 1.19 Å beneath it as cut", "B, with 2 W at 1.19 Å beneath it as cut"]}, "method": {"name": "r²SCAN on a slab", "program": "dft", "known_error": "In our r²SCAN tests, work functions were 0.2 eV too low on average and up to 0.7 (37 faces of 16 crystals), and five elements' mean surface energies within 21% of measurement; compounds' are untested."}, "notes": ["The surface stress is rough: in our test on one face of a metal, it went from 0.8 to 1.9 N/m with the mesh and the thickness.", "The cut breaks 38.8 W–W (2.69 to 3.04 Å), 25.9 W–B (2.38 Å) and 6.5 B–B (2.38 Å) bonds per nm², for the two new faces together.", "The slab's two sides differ, so its energy and stress are their means, and any pair of numbers is in the order of the terminations.", "The slab is bare and stoichiometric. A learned potential (PET-OMat) chose its cut and starting positions, from which r²SCAN relaxed it, with its middle held. A reconstruction may have been missed, and no other thickness was tried.", "The values leave out spin–orbit coupling."], "structure": {"cell": {"a": 5.561, "c": 4.758}, "sites": [["W", "8h", 0.1699, 0.6699, 0], ["B", "4a", 0, 0, 0.25]], "relaxed_in": "r²SCAN", "starting_structure": "a measured one from the Crystallography Open Database", "slab": {"atoms": 30, "thickness_A": 11.9, "surface_cell": {"a": 5.56, "b": 5.56, "gamma": 90.0}}}, "values": {"mean_surface_energy_J_per_m2": 3.22, "work_function_eV": [5.15, 5.02], "mean_tensile_surface_stress_averaged_over_directions_N_per_m": 2.6, "outer_atoms_move_out_from_slab_middle_A": [{"W": -0.07}, {"B": -0.48}]}, "ground_state": {"method": "r²SCAN", "program": "dft", "energy_above_hull_meV_per_atom": 0, "magnetic_order": "none"}, "notes_on_the_results": {"notes": ["Another cut of this face gives 3.18 J/m²."]}, "run_times": {"this_property": ["The learned potential PET-OMat, screening and relaxations of candidate slabs, 3 runs (at most 112 atoms): from 57 s (1 face) to 3.0 min (13 faces) on 16 vCPUs (Intel Xeon), summing to 4.9 min.", "r²SCAN relaxation in a fixed cell, 5 runs (cell with vacuum): from 70 s (24 atoms, 64 k-points, 5 steps) to 18 min (60 atoms, 28 k-points, 13 steps) on 16 vCPUs, summing to 33 min.", "r²SCAN single point, 7 runs: from 25 s (12 atoms, 1,400 k-points) to 2.1 min (60 atoms, 50 k-points, cell with vacuum) on 16 vCPUs, summing to 6.2 min.", "r²SCAN single point, 3 runs (6 atoms): from 24 s (2,448 k-points) to 29 s (2,800 k-points) on 4 vCPUs (AMD EPYC), summing to 78 s.", "Together these used 12 vCPU-hours.", "These runs were for 5 cuts of its faces together."]}}